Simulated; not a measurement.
{"formula": "BaCu2O2", "space_group": "I4_1/amd", "property": "point defect", "of": {"defect": "Dy on Cu's site"}, "method": {"name": "r²SCAN supercell at one k-point, searched from several starting structures in PBEsol, corrected for its size, and set against HSE06's band edges, with the 4f electrons of Dy held in the core, as many as Dy³⁺ has", "program": "VASP 6.6.1, with our DFT code for the band edges and the permittivity, and pydefect 0.10.1 for the correction", "known_error": "This sort of defect wasn't checked systematically, but donors' levels deeper than 0.1 eV were 0.4 eV from measured ones on average, and anion vacancies' 0.6 eV; any level at which the 4f shell of Dy gains or loses an electron is missing, and so is any charge that needs one; formation energies were 0.5 eV off for Schottky and Frenkel pairs, nearly all in halides, and a like calculation of neutral oxygen vacancies was 0.8 eV off."}, "notes": ["Charges from +2 to 0 were calculated, in a supercell of 50 atoms whose images lie 10.0 Å apart. There, at one mean-value k-point, away from Γ, VASP relaxed nine defect structures with PBEsol, and then, with r²SCAN, the best at each charge that the defect held. A relaxation stops, often at its first step in the second functional, once it is predicted to gain under 4 meV more in the first or 8 meV in the second, and that gain is counted. One that runs out of steps may have up to 50 meV left. The size correction (after Kumagai and Oba) uses a static permittivity of 11.0 to 16.5 by axis.", "O₂ is taken as no richer than at 1000 K and 1 bar, and all else is at 0 K.", "The remaining notes are on the crystal's structure and ground state.", "r²SCAN puts Cu's and Ag's filled d levels too high, so such a compound's gap is typically 0.8 to 1.5 eV too narrow, and can close."], "caution": "Some of these results are doubtful; see the notes after them.", "values": {"host_band_gap_eV": 2.58, "stable_charges": [2, 1, 0], "further_charges_may_be_stable": true, "transition_levels": [{"charges": "+2/+1", "above_valence_band_eV": 1.69, "below_conduction_band_eV": 0.89}, {"charges": "+1/0", "above_valence_band_eV": 2.07, "below_conduction_band_eV": 0.52}], "formation_energy_with_fermi_level_at_valence_band_top_eV": {"+2": 0.48, "+1": 2.17, "0": 4.23}, "formation_energy_with_fermi_level_in_mid_gap_eV": 3.06, "growth_for_these_energies": {"favours_the_defect": "most", "chemical_potentials_from_elements_at_0_K_eV": {"Dy": -7.12, "Cu": 0.0}, "in_equilibrium_with": ["elemental Cu", "solid Ba₂CuO₃ from the Materials Project", "solid BaDy₂CuO₅ from the Materials Project"]}, "unpaired_electrons_outside_4f_shells": {"+2": 0, "+1": 1, "0": 0}, "capture_of_a_carrier": {"charge_before": 1, "captures": "hole", "zero_phonon_line_eV": 1.69, "relaxation_energy_eV": 0.39, "mean_phonon_energy_meV": 43, "huang_rhys_factor": 8.9, "classical_barrier_to_nonradiative_capture_eV": 1.1, "emission_peak_if_radiative_eV": 1.3, "emission_width_at_300_K_eV": 0.37}}, "structure": {"origin_choice": 2, "cell": {"a": 5.729, "c": 10.033}, "sites": [["Ba", "4a", 0, 0.75, 0.125], ["Cu", "8d", 0, 0, 0.5], ["O", "8e", 0, 0.25, 0.1372]], "relaxed_in": "r²SCAN", "starting_structure": "a measured one from the Crystallography Open Database"}, "ground_state": {"method": "r²SCAN", "program": "our DFT code", "energy_above_hull_meV_per_atom": 0, "magnetic_order": "none"}, "notes_on_the_results": {"notes": ["Aligned by the mean electrostatic potential, HSE06's valence-band top lies 0.84 eV below r²SCAN's, and its conduction-band bottom 0.18 eV above r²SCAN's, whose gap is 1.56 eV with the supercell's settings. Unless it is said below, a deep level stays put while those edges move, so its depth changes by that edge's shift.", "At a charge of +2, it has 5 O at 2.14 to 2.43 Å, where Cu had 2 O at 1.83 Å, and lies 1.5 Å off the site, and 4 Cu atoms have moved 0.8 to 1.0 Å off their sites. At a charge of +1, with one unpaired electron and 78% of the atoms' spin on four Cu and two O, it has 5 O at 2.15 to 2.46 Å, where Cu had 2 O at 1.83 Å, and lies 1.4 Å off the site, and 4 Cu atoms have moved 0.8 to 1.0 Å off their sites. At a charge of 0, it has 5 O at 2.10 to 2.49 Å, where Cu had 2 O at 1.83 Å, and lies 1.5 Å off the site, and one O atom has moved 1.0 Å towards the defect's site.", "At a charge of +1 the defect can capture a hole from the valence-band top, which frees 1.69 eV. The atoms then move, by 3.1 amu^½ Å in mass-weighted distance, and give 0.39 eV to phonons, so the emission peaks at 1.30 eV. Of that relaxation, 0.15 eV is the correction for the cell's size, mostly for the ions' polarisation beyond it. The motion and its forces are only those within the cell. By the forces that set off that motion, the phonons' mean energy is 43 meV, and so the Huang–Rhys factor is 8.9. That makes the band 0.30 eV wide at half its height in the cold, and 0.37 eV at 300 K. The two states' parabolas cross 1.1 eV up, which is the classical barrier to capture without light. Any error in HSE06's gap passes into these energies. Stiff modes rule the phonons' mean energy, so the Huang–Rhys factor is a lower bound. This isn't the light of a transition within Dy's own d or f shells, which wasn't calculated. In our tests in GaN, this method's emission peaks were 0.15 to 0.9 eV too low.", "The 4f electrons of Dy are held in the core, so any band edge, level or trapping that they would bring is left out. No run was made at a negative charge, since the search stops where PBEsol shows no level of the defect's own for more electrons, so such a state isn't ruled out.", "Only the nearest neighbours are listed, so longer bonds may be left out. HSE06 often makes so wide a gap too narrow, by a few tenths of an eV or, in the widest, by over 2 eV, so levels may lie further from one edge or both than is given, and one just inside the true gap may be missed. The edges' error also passes into the formation energies of charged states, and of those with a shallow or localised carrier."]}, "run_times": {"this_property": ["Our DFT code, r²SCAN single point (10 atoms, 75 k-points): 9 s on 4 vCPUs (Intel Xeon Platinum 8259CL).", "Our DFT code, HSE06 single point (10 atoms, 75 k-points): 19 s on 16 vCPUs (AMD EPYC).", "Our DFT code, r²SCAN single point with band energies (10 atoms, 5×5×5 k-mesh, bands at 4 k-points): 8 s on 4 vCPUs (AMD EPYC).", "Our DFT code, r²SCAN DFPT Γ-point phonons, permittivity and Born charges with their ground state (10 atoms, 5×5×5 k-mesh, 5×5×5 k-mesh for the density and further k-points of its own for the field's response): 31 s on 16 vCPUs (AMD EPYC).", "pydefect, finite-size charge corrections, 9 runs: 2 to 3 s each on 4 vCPUs (AMD EPYC), summing to 22 s.", "Its runs, timed or not, include those on the perfect crystal, and any on an element, but not those behind its hull of competing phases."]}}